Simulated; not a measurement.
{"formula": "Ba3Pt3Ga", "space_group": "C2/m", "property": "electric field gradients and quadrupole couplings", "method": {"name": "r²SCAN", "program": "dft", "known_error": "These runs use's own PAW data, which differ from the ground state's."}, "notes": ["The gradients are for atoms at rest. Vzz is the tensor's principal value of largest size. A coupling is the size of eQVzz/h, for the isotope's tabulated quadrupole moment Q (Stone, IAEA, INDC(NDS)-0833, 2021). A site's number counts its element's sites in the structure's order.", "Spin–orbit coupling is left out, which can move the gradients at and beside Pt. In our tests it moved some heavy elements' by next to nothing, and Bi's in Bi₂Se₃ by over half."], "caution": "Some of these results are doubtful; see the notes after them.", "structure": {"cell": {"a": 11.934, "b": 4.506, "c": 15.782, "beta": 110.47}, "sites": [["Ba", "4i", 0.0195, 0, 0.3857], ["Ba", "4i", 0.1004, 0, 0.9238], ["Ba", "4i", 0.2412, 0, 0.2226], ["Pt", "4i", 0.3008, 0, 0.4558], ["Pt", "4i", 0.391, 0, 0.9232], ["Pt", "4i", 0.4435, 0, 0.7581], ["Ga", "4i", 0.2671, 0, 0.6087]], "relaxed_in": "r²SCAN", "starting_structure": "a calculated one from the Alexandria database"}, "values": {"sites": {"Ba1": {"Vzz_1e21_V_per_m2": 8.85, "asymmetry": 0.09, "isotope": "137Ba", "quadrupole_coupling_size_MHz": 50.5, "highest_NQR_line_MHz": 25.3}, "Ba2": {"Vzz_1e21_V_per_m2": -5.34, "asymmetry": 0.6, "isotope": "137Ba", "quadrupole_coupling_size_MHz": 30.5, "highest_NQR_line_MHz": 16.1}, "Ba3": {"Vzz_1e21_V_per_m2": 4.97, "asymmetry": 0.57, "isotope": "137Ba", "quadrupole_coupling_size_MHz": 28.4, "highest_NQR_line_MHz": 14.9}, "Pt1": {"Vzz_1e21_V_per_m2": 24.9, "asymmetry": 0.06, "Vzz_axis": "at 68° to its shortest bond (to Ga)"}, "Pt2": {"Vzz_1e21_V_per_m2": 20.8, "asymmetry": 0.28, "Vzz_axis": "along b"}, "Pt3": {"Vzz_1e21_V_per_m2": 19.9, "asymmetry": 0.78, "Vzz_axis": "along b"}, "Ga": {"Vzz_1e21_V_per_m2": 6.83, "asymmetry": 0.35, "isotope": "69Ga", "quadrupole_coupling_size_MHz": 28.3, "highest_NQR_line_MHz": 14.4}}}, "ground_state": {"method": "r²SCAN", "program": "dft", "energy_above_hull_meV_per_atom": 60, "magnetic_order": "none"}, "notes_on_the_results": {"notes": ["By Löwdin's projections in the DFT code, Pt1's d orbitals hold 9.09 electrons, and dxy + dx²−y² − (dxz + dyz)/2 − dz² is −0.13, with z along the axis of Vzz; Pt2's d orbitals hold 9.20 electrons, and dxy + dx²−y² − (dxz + dyz)/2 − dz² is −0.02, with z along the axis of Vzz; Pt3's d orbitals hold 9.18 electrons, and dxy + dx²−y² − (dxz + dyz)/2 − dz² is −0.06, with z along the axis of Vzz. These counts move charge from anions to cations, so they compare only between sites with like neighbours, and to about 0.03 electron. A positive imbalance makes Vzz more positive, but uneven p orbitals, which aren't counted, often outweigh it.", "The gradient at Pt1, Pt2 and Pt3 is what is left of large parts that cancel.", "At Ba1, Ba2, Ba3 and Ga, a coarser mesh of k-points may change the gradient by up to a quarter, or by 0.04 × 10²¹ V/m² where it is small.", "We haven't compared a gradient at Pt1, Pt2 and Pt3 with measurement, so the known error doesn't cover it.", "The remaining notes are on the crystal's structure and ground state.", "The crystal's relaxation moved far from the starting structure."]}, "run_times": {"this_property": ["r²SCAN single point with electric field gradients (14 atoms, 540 k-points): 98 s on 16 vCPUs (Intel Xeon).", "r²SCAN single point with electric field gradients on a coarser k-mesh as a check (14 atoms, 288 k-points): 1.8 min on 4 vCPUs (Intel Xeon).", "r²SCAN single point (14 atoms, 288 k-points): 36 s on 16 vCPUs (Intel Xeon).", "Together these used 43 vCPU-minutes."]}}